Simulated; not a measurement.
{"formula": "Ba2Fe2O5", "space_group": "P4/mmm", "property": "magnetic ground state among collinear orders", "method": {"name": "r²SCAN+U (U = 2.5 eV on Fe)", "program": "dft", "known_error": "On oxides and halides with a U in our tests, it told rightly whether a magnet has a net moment or is an antiferromagnet in 158 of 184, missed measured ordered moments by 0.3 μB on average, and gave an order to 10 of 11 that really have none. Its competing phases and elements may have used any of our builds. Put on one zero, their energies agreed within 0.13 meV per atom in nine of ten, but about one magnetic run in fifty ended in another state."}, "notes": ["The moments are spins alone, and a site's is that within a sphere whose radius is about 0.4 of its atom's shortest bond.", "In our tests on oxides, the gap in r²SCAN with a U missed measured ones by 0.5 eV on average, and was about as often too wide as too narrow."], "caution": "Some of these results are doubtful; see the notes after them.", "structure": {"cell": {"a": 3.983, "c": 8.133}, "sites": [["Ba", "1a", 0, 0, 0], ["Ba", "1b", 0, 0, 0.5], ["Fe", "2h", 0.5, 0.5, 0.2322], ["O", "1c", 0.5, 0.5, 0], ["O", "4i", 0, 0.5, 0.2706]], "relaxed_in": "r²SCAN+U (U = 2.5 eV on Fe)", "starting_structure": "a calculated one from the Materials Project"}, "values": {"magnetic_order": "antiferromagnetic", "kind_of_order_is_decided_in_this_method": true, "net_moment_μB_per_formula_unit": 0.0, "site_moments_μB": {"Fe": [3.72, -3.72]}, "list_of_orders": [{"order": "the ground state's order (spins opposed in all of the Fe–Fe pairs at 3.81 Å, all at 4.00 Å and all at 4.35 Å)", "energy_meV_per_magnetic_atom": -280}, {"order": "spins opposed in all of the Fe–Fe pairs at 3.81 Å, all at 4.00 Å and none at 4.35 Å", "energy_meV_per_magnetic_atom": -279}, {"order": "spins opposed in all of the Fe–Fe pairs at 3.81 Å, half at 4.00 Å and all at 4.35 Å", "energy_meV_per_magnetic_atom": -206}, {"order": "spins opposed in all of the Fe–Fe pairs at 3.81 Å, half at 4.00 Å and none at 4.35 Å", "energy_meV_per_magnetic_atom": -203}, {"order": "parallel spins", "energy_meV_per_magnetic_atom": 0}]}, "ground_state": {"method": "r²SCAN+U", "program": "dft", "energy_above_hull_meV_per_atom": 44}, "notes_on_the_results": {"notes": ["By their coarse meshes of k-points, the list's energies can be several meV off.", "The crystal lies 44 meV per atom above another structure of this formula, one from the Materials Project in space group P2_1/c.", "Spins are opposed in all of the Fe–Fe pairs at 3.78 Å and in all at 3.98 Å. The spins form alternating (112) layers, 2.3 Å apart. The pairs that O bridges at over 140° are Fe–O–Fe at 3.78 Å (180°) and 3.98 Å (162°), all opposed.", "This is the lowest state found from 13 collinear starts. The list's distances and energies, per Fe, are from rougher runs with fewer k-points, on the structure relaxed from parallel spins. With the two compared states relaxed and with the full k-points, this state lies 287 meV per Fe below parallel spins. The list leaves out further states, from −197 up. In the list, the state at 0 is a metal."]}}